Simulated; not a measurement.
{"material": "amorphous SiO₂/largely crystalline HfO₂ with an oxide layer of Th, at 3.6×10¹⁴ cations/cm²", "family": "thinner and thicker dipole layers between amorphous silica and largely crystalline hafnia", "design": {"dopant": "Th", "codopant": null, "share": 50, "cations": 4}, "added_cations_1e14_per_cm2": {"Th": 3.63}, "method": "Learned potentials made this structure. NEP89 quenched the two films, and PET-MAD relaxed them, and then, with every mass set to 25 u, melted the middle of the stack at 5000 K, held it at 3200 K for 4.5 ps, cooled it to 1400 K in 9 ps and then to 100 K, and relaxed it. r²SCAN at 500 eV (PAW, Γ point, dipole correction) then relaxed it for up to 12 steps, towards 0.12 eV/Å. Atoms tagged 0 stayed where the potentials put them, and those tagged 2 moved as one body. The undoped stacks' and crystalline oxides' values were calculated beforehand in the DFT code, with the same PAW files. A threshold shift is the vacuum step of a blank, which is the same stack with a layer of HfO₂, less this stack's. The blank's layer has as many cations as this one. What HSE06 adds to the blank is taken from a blank with eight. No cell was tested for whether bonds still join the silica to the hafnia.", "check_against_measurements": "At this dose the method failed its check. With La, Al and Y, mean shifts from the blank were 0.165 V off, where predicting no shift gives 0.166, though the three came out in the measured order. From the stack with no layer, which wasn't the check's zero, they were 0.05 V off. The measured values were interpolated or scaled from other doses, and the other elements and quantities are unchecked at this one. No measured shift was compared for Th.", "limits": "There is no silicon channel, gate metal or fixed charge, and the layer was put at the interface by hand. The potentials have no explicit long-range electrostatics. PET-MAD's energies favour large dipoles more than r²SCAN's do, so it probably exaggerates differences between layers. The slab's free faces can set its gap. The melt's height is fixed by an assumed volume for each oxide, which the added thickness mostly repeats.", "note": "This is one small glass. Its step scatters from glass to glass by 0.6 to 1.2 V, depending on the layer, so only the mean of many is a prediction. A state's shares are as the DFT code divides it among the atoms, and another division would give other shares.", "zero_of_the_shifts": "The blank only adds HfO₂ to HfO₂, which should shift nothing, yet its vacuum step lies 0.21 ± 0.05 V from that of the stack with no layer, for an unknown cause. So the zero of these shifts is unsure by about that much, and those from the blank were mostly more negative than the measured ones.", "threshold_shift_of_all_cells_V": {"mean": -0.391, "standard_error": 0.071, "cells": 128, "mean_from_the_stack_with_no_layer": -0.178}, "r2SCAN": {"vacuum_step_hafnia_less_silica_eV": -1.367, "slab_gap_eV": 3.798, "highest_filled_state_shares": {"Si": 0.0, "O": 0.95, "Hf": 0.05, "Th": 0.0}, "lowest_empty_state_shares": {"Si": 0.0, "O": 0.46, "Hf": 0.53, "Th": 0.0}, "threshold_shift_V": 0.436, "largest_force_left_eV_per_angstrom": 0.064, "dopants": {"Th": {"effective_coordination_number": 5.03, "oxygen_bond_angstrom": 2.276, "share_of_its_oxygens_on_Si": 0.58, "share_of_its_oxygens_on_Hf": 0.58}}, "Si_O_Si_bridges": 39, "oxygens_on_one_Si": 18, "O_O_bonds": 0}, "structure_from_the_learned_potentials": {"cell_angstrom": [10.5, 10.5, 28.0], "elements": "Si O Si O O Si Si O Si O O O O Si O Si O O O O Si O Si O O Si Si Si O O O O Si O O Si O O O Si O O O Si O Si O O O O O O O Si Si O O O O O O O Si Si Si O Si O O Si O O O Hf O O O Hf Hf O Hf O O O O O O O O O O Hf O O O Hf O O O Hf O O O O O Hf O O O Hf O Hf O Hf Hf O Hf O O O O O Hf Hf O Hf Hf O O O Hf O Hf Hf O O Hf O O O Hf O Hf Hf O O O O O Th O Th O Th O Th", "tags": "000011000110111111111010000111101010110101001101010011001110000000001100122111212212122122211111112122112221221221221211122211112212211221222111111111111111", "positions_angstrom": [[4.75, 7.036, 8.559], [2.42, 5.132, 5.813], [0.911, 1.338, 6.078], [9.968, 1.146, 5.309], [8.368, 3.026, 11.659], [7.269, 5.591, 9.193], [4.015, 5.354, 6.19], [6.361, 6.863, 8.769], [9.177, 10.267, 5.742], [10.162, 8.081, 9.669], [5.638, 1.213, 11.93], [8.077, 5.046, 7.911], [8.952, 2.893, 16.959], [4.355, 0.877, 11.01], [6.412, 4.51, 9.978], [3.552, 8.018, 13.728], [2.043, 4.102, 10.622], [2.72, 8.002, 12.263], [4.549, 1.113, 9.412], [2.04, 8.706, 9.643], [1.284, 4.63, 9.263], [4.184, 5.686, 7.799], [3.221, 8.432, 10.753], [8.884, 2.545, 8.023], [4.571, 6.675, 5.402], [6.017, 2.934, 6.165], [1.333, 4.062, 6.406], [9.007, 6.22, 13.067], [1.816, 10.419, 13.801], [9.0, 6.195, 14.73], [3.987, 9.806, 11.076], [9.097, 10.41, 7.382], [1.66, 3.631, 14.756], [2.568, 8.235, 5.422], [3.109, 1.804, 11.515], [8.727, 3.839, 7.05], [2.562, 7.795, 15.036], [7.087, 0.975, 9.595], [7.56, 3.459, 5.961], [8.878, 7.712, 10.565], [10.188, 4.301, 6.413], [10.134, 5.212, 12.567], [1.618, 2.688, 5.572], [0.97, 7.788, 8.774], [1.404, 6.23, 8.977], [8.138, 0.038, 10.347], [4.386, 8.223, 7.498], [7.456, 5.806, 12.777], [6.209, 0.022, 7.417], [9.605, 0.562, 9.77], [0.701, 8.116, 7.24], [10.209, 9.089, 5.221], [10.296, 4.17, 9.642], [2.881, 3.392, 11.839], [6.171, 10.5, 5.787], [0.667, 1.459, 7.677], [8.362, 6.258, 10.195], [5.123, 1.586, 14.629], [4.148, 7.32, 10.033], [5.818, 1.536, 5.326], [7.659, 10.104, 5.212], [1.819, 3.884, 7.928], [4.148, 8.184, 5.876], [5.887, 1.155, 8.527], [1.2, 8.951, 5.936], [4.926, 4.071, 5.773], [9.696, 1.158, 8.268], [5.078, 9.391, 5.286], [9.304, 7.657, 12.178], [6.206, 2.696, 15.2], [1.77, 10.483, 5.947], [5.759, 2.565, 7.736], [7.764, 10.324, 16.415], [4.242, 2.536, 22.364], [0.242, 9.54, 20.776], [6.498, 4.271, 19.121], [3.792, 2.543, 18.331], [7.192, 9.324, 18.048], [6.908, 7.786, 21.261], [7.444, 5.581, 16.859], [4.245, 6.034, 22.363], [3.099, 0.786, 22.786], [0.374, 1.733, 11.951], [5.541, 7.784, 22.734], [6.228, 8.012, 16.895], [0.244, 6.038, 20.775], [5.492, 9.538, 20.777], [2.307, 2.294, 15.456], [0.289, 4.286, 22.73], [8.018, 2.536, 20.972], [8.02, 6.036, 20.97], [2.261, 1.662, 17.545], [6.895, 7.633, 19.226], [0.413, 0.373, 16.828], [4.188, 6.172, 17.447], [6.039, 6.124, 18.262], [9.419, 0.133, 14.255], [1.675, 0.612, 19.175], [8.348, 4.286, 22.783], [10.117, 6.733, 18.807], [5.49, 2.537, 20.777], [3.1, 7.787, 22.785], [9.301, 0.822, 18.864], [0.43, 6.174, 17.016], [0.239, 2.535, 20.773], [9.494, 2.535, 22.36], [3.098, 4.287, 22.788], [4.584, 6.802, 13.771], [5.54, 4.285, 22.733], [9.497, 9.535, 22.364], [6.543, 0.632, 18.984], [9.493, 6.035, 22.361], [0.292, 0.787, 22.733], [10.188, 3.534, 11.532], [1.657, 4.286, 21.26], [2.77, 9.537, 20.973], [3.37, 0.516, 14.831], [5.493, 6.036, 20.776], [9.16, 8.445, 18.283], [1.225, 7.886, 19.025], [0.977, 3.149, 18.157], [8.351, 0.788, 22.788], [4.244, 9.536, 22.362], [6.907, 0.786, 21.262], [9.376, 4.858, 18.584], [0.17, 9.906, 18.607], [9.362, 4.853, 16.359], [7.867, 8.936, 10.19], [2.768, 2.537, 20.975], [2.771, 6.035, 20.974], [5.676, 2.444, 18.631], [5.54, 0.788, 22.735], [1.657, 0.785, 21.258], [2.471, 6.459, 16.462], [1.886, 3.548, 13.137], [8.019, 9.536, 20.98], [1.659, 7.786, 21.259], [6.1, 4.131, 14.484], [8.35, 7.783, 22.787], [0.291, 7.787, 22.732], [6.906, 4.286, 21.259], [7.61, 1.989, 14.702], [9.18, 1.072, 15.971], [9.734, 2.817, 18.851], [8.308, 0.168, 11.934], [0.094, 3.766, 15.127], [3.282, 0.134, 16.685], [4.394, 9.432, 13.964], [2.461, 4.896, 15.383], [6.475, 6.589, 14.884], [6.127, 2.773, 16.774], [0.173, 10.246, 12.514], [4.243, 4.136, 12.063], [6.406, 3.787, 12.061], [7.213, 8.42, 13.989], [6.842, 10.446, 13.696]]}, "structure_after_r2SCAN": {"cell_angstrom": [10.5, 10.5, 28.0], "elements": "Si O Si O O Si Si O Si O O O O Si O Si O O O O Si O Si O O Si Si Si O O O O Si O O Si O O O Si O O O Si O Si O O O O O O O Si Si O O O O O O O Si Si Si O Si O O Si O O O Hf O O O Hf Hf O Hf O O O O O O O O O O Hf O O O Hf O O O Hf O O O O O Hf O O O Hf O Hf O Hf Hf O Hf O O O O O Hf Hf O Hf Hf O O O Hf O Hf Hf O O Hf O O O Hf O Hf Hf O O O O O Th O Th O Th O Th", "tags": "000011000110111111111010000111101010110101001101010011001110000000001100122111212212122122211111112122112221221221221211122211112212211221222111111111111111", "positions_angstrom": [[4.75, 7.036, 8.559], [2.42, 5.132, 5.813], [0.911, 1.338, 6.078], [9.968, 1.146, 5.309], [8.391, 3.136, 11.801], [7.283, 5.602, 9.196], [4.015, 5.354, 6.19], [6.361, 6.863, 8.769], [9.177, 10.267, 5.742], [10.163, 8.106, 9.649], [5.62, 1.334, 11.896], [8.077, 5.046, 7.911], [8.703, 3.22, 16.961], [4.34, 0.943, 10.992], [6.434, 4.526, 9.997], [3.482, 8.243, 13.696], [2.086, 4.147, 10.594], [2.662, 8.172, 12.23], [4.533, 1.162, 9.394], [2.051, 8.735, 9.593], [1.286, 4.64, 9.256], [4.184, 5.686, 7.799], [3.221, 8.503, 10.714], [8.884, 2.545, 8.023], [4.571, 6.675, 5.402], [6.017, 2.934, 6.165], [1.333, 4.062, 6.406], [9.028, 6.338, 13.043], [1.718, 10.608, 13.851], [9.016, 6.388, 14.701], [4.042, 9.851, 11.031], [9.097, 10.41, 7.382], [1.487, 3.786, 14.698], [2.568, 8.235, 5.422], [3.083, 1.836, 11.524], [8.727, 3.839, 7.05], [2.439, 8.005, 14.958], [7.082, 1.0, 9.589], [7.56, 3.459, 5.961], [8.875, 7.756, 10.534], [10.188, 4.301, 6.413], [10.173, 5.349, 12.562], [1.618, 2.688, 5.572], [0.97, 7.788, 8.774], [1.409, 6.24, 8.969], [8.122, 0.051, 10.329], [4.386, 8.223, 7.498], [7.47, 5.931, 12.78], [6.209, 0.022, 7.417], [9.595, 0.549, 9.764], [0.701, 8.116, 7.24], [10.209, 9.089, 5.221], [10.298, 4.201, 9.66], [2.843, 3.427, 11.843], [6.171, 10.5, 5.787], [0.667, 1.459, 7.677], [8.373, 6.292, 10.19], [4.962, 1.877, 14.587], [4.145, 7.351, 10.036], [5.818, 1.536, 5.326], [7.659, 10.104, 5.212], [1.819, 3.884, 7.928], [4.148, 8.184, 5.876], [5.887, 1.155, 8.527], [1.2, 8.951, 5.936], [4.926, 4.071, 5.773], [9.696, 1.158, 8.268], [5.078, 9.391, 5.286], [9.302, 7.76, 12.144], [6.016, 2.994, 15.196], [1.77, 10.483, 5.947], [5.759, 2.565, 7.736], [7.599, 10.681, 16.376], [3.945, 2.935, 22.373], [-0.055, 9.939, 20.784], [6.262, 4.665, 19.108], [3.547, 2.873, 18.337], [6.99, 9.69, 18.011], [6.611, 8.185, 21.27], [7.401, 5.936, 16.844], [3.948, 6.434, 22.372], [2.802, 1.186, 22.794], [0.373, 1.784, 11.821], [5.244, 8.184, 22.742], [6.129, 8.317, 16.826], [-0.053, 6.437, 20.784], [5.195, 9.938, 20.786], [2.17, 2.502, 15.445], [-0.008, 4.685, 22.739], [7.721, 2.935, 20.981], [7.723, 6.436, 20.979], [2.069, 1.92, 17.53], [6.58, 8.048, 19.222], [0.202, 0.668, 16.835], [4.062, 6.437, 17.326], [5.896, 6.504, 18.18], [9.287, 0.497, 14.225], [1.406, 0.974, 19.19], [8.051, 4.685, 22.792], [9.923, 7.067, 18.761], [5.192, 2.936, 20.786], [2.803, 8.186, 22.794], [9.031, 1.132, 18.862], [0.34, 6.459, 17.027], [-0.058, 2.934, 20.781], [9.197, 2.934, 22.369], [2.801, 4.686, 22.797], [4.531, 7.043, 13.756], [5.243, 4.684, 22.742], [9.199, 9.934, 22.372], [6.292, 1.017, 18.982], [9.196, 6.434, 22.369], [-0.005, 1.186, 22.741], [10.205, 3.616, 11.566], [1.36, 4.686, 21.268], [2.473, 9.936, 20.982], [3.261, 0.74, 14.856], [5.195, 6.435, 20.785], [8.92, 8.763, 18.26], [0.955, 8.275, 19.08], [0.72, 3.405, 18.022], [8.053, 1.187, 22.796], [3.947, 9.936, 22.371], [6.61, 1.185, 21.271], [9.251, 5.161, 18.612], [-0.08, 10.24, 18.617], [9.281, 5.108, 16.36], [7.851, 8.958, 10.142], [2.47, 2.936, 20.983], [2.474, 6.434, 20.982], [5.434, 2.824, 18.633], [5.243, 1.187, 22.743], [1.36, 1.185, 21.267], [2.343, 6.651, 16.349], [1.747, 3.61, 13.081], [7.722, 9.936, 20.988], [1.362, 8.185, 21.268], [5.954, 4.442, 14.497], [8.053, 8.183, 22.796], [-0.006, 8.187, 22.74], [6.609, 4.685, 21.268], [7.428, 2.315, 14.672], [9.026, 1.437, 15.927], [9.519, 3.117, 18.837], [8.242, 0.206, 11.911], [-0.083, 3.853, 15.094], [3.138, 0.39, 16.72], [4.302, 9.662, 13.972], [2.252, 5.101, 15.257], [6.456, 6.854, 14.814], [5.892, 3.066, 16.768], [0.077, 10.369, 12.558], [4.201, 4.148, 12.152], [6.394, 3.906, 12.109], [7.205, 8.663, 13.911], [6.775, 10.695, 13.698]]}, "run_times": ["melt and quench of 2 cells with the learned potential PET-MAD, 64 runs (156 atoms): 2,173 to 4,870 s each on 4 vCPUs (AMD EPYC, Intel Xeon).", "r²SCAN relaxation, 128 runs (156 atoms): 116 to 802 s each on 16 vCPUs (AMD EPYC, Intel Xeon).", "HSE06 single point, 4 runs (156 atoms): 356 to 681 s each on 16 vCPUs (AMD EPYC, Intel Xeon)."]}